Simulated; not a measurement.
{"formula": "Ba2P2S6", "space_group": "P2_1/c", "property": "point defect", "of": {"defect": "N on S's site", "site": ["S", "4e", 0.1369, 0.2054, 0.9622]}, "method": {"name": "HSE06 supercell at one k-point, with the atoms held where r²SCAN+rVV10 left them after a search in PBEsol, and corrected for its size", "program": "VASP 6.6.1, with our DFT code for the band gap and the permittivities, and pydefect 0.10.1 for the correction", "known_error": "Only two deep acceptors' levels were checked, which were 0.06 and 0.13 eV deeper than measured."}, "notes": ["Charges from +3 to −1 were calculated, in a supercell of 60 atoms whose images lie 10.1 Å apart. There, at one mean-value k-point, away from Γ, VASP relaxed 17 defect structures with PBEsol, and then, with r²SCAN+rVV10, the best at each charge that the defect held. A relaxation stops, often at its first step in the second functional, once it is predicted to gain under 4 meV more in the first or 8 meV in the second, and that gain is counted. One that runs out of steps may have up to 50 meV left. The size correction (after Kumagai and Oba) uses a static permittivity of 8.2 to 9.1 by axis. Of three sites it is on the one that is lowest at a charge of −1, by 0.15 and 0.19 eV in PBEsol. Its other charges were started only there, and on another site its levels may differ.", "Only the nearest neighbours are listed, so longer bonds may be left out.", "The remaining notes are on the crystal's structure and ground state.", "The gap in r²SCAN+rVV10 is typically 20 to 30% too narrow, by our tests."], "caution": "Some of these results are doubtful; see the notes after them.", "structure": {"cell": {"a": 6.738, "b": 7.568, "c": 11.951, "beta": 123.17}, "sites": [["Ba", "4e", 0.2103, 0.0932, 0.2497], ["P", "4e", 0.1067, 0.6154, 0.061], ["S", "4e", 0.1369, 0.2054, 0.9622], ["S", "4e", 0.283, 0.7023, 0.9784], ["S", "4e", 0.3136, 0.5265, 0.2508]], "relaxed_in": "r²SCAN+rVV10", "starting_structure": "a measured one from the Crystallography Open Database"}, "values": {"host_band_gap_eV": 4.3, "stable_charges": [1, 0, -1], "transition_levels": [{"charges": "+1/0", "above_valence_band_eV": 1.0, "below_conduction_band_eV": 3.3}, {"charges": "0/-1", "above_valence_band_eV": 1.32, "below_conduction_band_eV": 2.98}]}, "ground_state": {"method": "r²SCAN+rVV10", "program": "our DFT code", "energy_above_hull_meV_per_atom": 0, "magnetic_order": "none"}, "notes_on_the_results": {"notes": ["VASP then ran HSE06 on four of the defect's structures and on the perfect cell, with the atoms held. Those are the states that were stable in r²SCAN or might become so, and the hybrid hasn't tested any other charge. The valence-band top is the perfect cell's highest level, moved by r²SCAN's step from its k-point to the true top, and the gap of 4.3 eV is HSE06's by our DFT code.", "As the Fermi level rises through the gap, the defect's charge goes from +1 to 0, then −1. (+1/0) lies 1.00 eV above the valence-band top and 3.30 eV below the conduction-band bottom. (0/−1) lies 1.32 eV above the valence-band top and 2.98 eV below the conduction-band bottom.", "Counting from the valence-band top, the study from r²SCAN+rVV10's energies, in the same gap, has (+1/0) at 0.85 eV; (0/−1) at 1.32 eV.", "At a charge of −1, it has 1 P at 1.56 Å, where S had 1 P at 2.03 Å, and lies 0.4 Å off the site. At a charge of 0, with one unpaired electron and 71% of the atoms' spin on one N, it has 1 P at 1.60 Å, where S had 1 P at 2.03 Å, and lies 0.8 Å off the site. At a charge of +1, it has 1 P at 1.63 Å and 1 S at 1.87 Å, where S had 1 P at 2.03 Å, and lies 1.4 Å off the site.", "At a charge of +2, HSE06 leaves a force of 1.1 eV/Å, net of any in the perfect cell, on an atom of a localised state that misses being stable by 0.35 eV, so that state might gain up to some tenths of an eV by relaxing.", "HSE06 often makes so wide a gap too narrow, by a few tenths of an eV or, in the widest, by over 2 eV, so levels may lie further from one edge or both than is given, and one just inside the true gap may be missed."]}, "run_times": {"this_property": ["Our DFT code, r²SCAN single point (20 atoms, 24 k-points): 14 s on 4 vCPUs (AMD EPYC).", "Our DFT code, r²SCAN single point (20 atoms, 72 k-points): 11 s on 16 vCPUs (AMD EPYC).", "Our DFT code, r²SCAN single point with band energies, 2 runs (20 atoms, 24 k-points): 9 s (bands at 31 k-points) and 14 s (bands at 52 k-points) on 16 vCPUs (AMD EPYC).", "Our DFT code, r²SCAN single point with band energies (20 atoms, 36 k-points, bands at 4 k-points): 16 s on 4 vCPUs (AMD EPYC).", "Our DFT code, HSE06 single point with band energies (20 atoms, 12 k-points, bands at 5 k-points): 3.0 min on 16 vCPUs (AMD EPYC).", "Our DFT code, r²SCAN DFPT Γ-point phonons, permittivity and Born charges with their ground state (20 atoms, 24 k-points, further k-points of its own for the field's response): 62 s on 16 vCPUs (AMD EPYC).", "pydefect, finite-size charge corrections, 20 runs: 2 to 3 s each on 4 vCPUs, summing to 43 s.", "Its runs, timed or not, include those on the perfect crystal, and the semilocal search for the defect's structures."]}}